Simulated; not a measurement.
{"formula": "TmScIn2Te4", "space_group": "P2/m", "property": "orbital make-up of the electronic states", "method": {"name": "r²SCAN+rVV10, with Löwdin's projections of the states", "program": "our DFT code", "known_error": "In our tests on 61 crystals, our DFT code and VASP agreed within 0.05 eV on a centre and 1 point on a share nine times in ten, but another choice of orbitals often changes a share by 10 to 60% of itself, and typically moves a centre by 0.1 eV, or by 0.3 for an early metal's d and 0.7 for a metal's p."}, "notes": ["Our DFT code projects the states on free atoms' orbitals, made orthogonal by Löwdin's method, and our own script averages over energy, so counts and shares are approximate.", "A shell's centre is the mean energy of the middle 80% of its filled states, over all its element's atoms, and its marks are the means around their 10% and 90% points. Its count includes its share of the bonds, so a formally empty shell has one too.", "Energies are from the Fermi level, and states are counted down to −17 eV. A shell may have gaps between its marks, so its centre is a mean and needn't be a level. Weight in a distant band can pull a mark far out, and the centre too.", "Densities of states are of both spins, and are converged to about 5%, except beside narrow peaks and in dips. Those at the Fermi level are averaged over about 0.1 eV, so beside a steep edge they take in its tail.", "The rest of the states lies in shells that aren't named, such as most elements' outer s, or in no orbital, as between the atoms. Most metals' empty p shells aren't projected on, so their neighbours' counts and shares take in part of that weight.", "The d shells of Tm and Sc are wide enough to take in part of the neighbours' states, so their weight in the filled states and at the Fermi level can be too high.", "These states are calculated without spin–orbit coupling, which would split In 5p and Te 5p.", "The remaining notes are on the crystal's structure and ground state.", "Tm is calculated as trivalent, with its 4f electrons held in the core, so their moment and levels are left out. Its PAW file is pslibrary's, regenerated with an added f projector that was set by agreement with VASP.", "The ground state's values with spin–orbit coupling are our DFT code's without it, plus the changes that VASP finds in r²SCAN, since our DFT code can't add it with our PAW files that hold 4f electrons in the core."], "caution": "The crystal's structure or ground state is in some doubt; see the notes after the results.", "values": {"filled_shells": {"Tm 5d": {"electrons_per_atom": 1.9, "centre_eV": null, "lower_mark_eV": null, "upper_mark_eV": -1.9}, "Sc 3d": {"electrons_per_atom": 1.7, "centre_eV": -3.22, "lower_mark_eV": null, "upper_mark_eV": -1.7}, "In 5s": {"electrons_per_atom": 1.9, "centre_eV": -4.43, "lower_mark_eV": -6.7, "upper_mark_eV": -1.5}, "In 5p": {"electrons_per_atom": 1.1, "centre_eV": null, "lower_mark_eV": null, "upper_mark_eV": -2.9}, "Te 5s": {"electrons_per_atom": 1.7, "centre_eV": -12.04, "lower_mark_eV": -12.5, "upper_mark_eV": -10.4}, "Te 5p": {"electrons_per_atom": 4.5, "centre_eV": -3.59, "lower_mark_eV": -5.6, "upper_mark_eV": -2.1}}, "states_at_the_fermi_level_per_eV_per_atom": 0.074, "mean_states_per_eV_per_atom_in_ranges_from_the_fermi_level": {"−1.5 to 0 eV": 0.092, "−0.3 to 0 eV": 0.021, "0 to 0.3 eV": 0.39, "0 to 1.5 eV": 0.92}, "shares_at_the_fermi_level_percent": {"Sc 3d": 56, "Tm 5d": 21, "Te 5p": 9, "In 5s": 3, "In 5p": 2, "Te 5s": 1, "the rest": 9}, "states_at_the_fermi_level_per_eV_per_atom_of_its_element": {"Tm 5d": 0.12, "Sc 3d": 0.33, "In 5s": 0.007, "In 5p": 0.006, "Te 5s": 0.001, "Te 5p": 0.013}}, "structure": {"cell": {"a": 7.38, "b": 4.26, "c": 8.32, "beta": 107.16}, "sites": [["Tm", "1a", 0, 0, 0], ["Sc", "1e", 0.5, 0.5, 0], ["In", "1f", 0, 0.5, 0.5], ["In", "1g", 0.5, 0, 0.5], ["Te", "2m", 0.2694, 0, 0.7872], ["Te", "2n", 0.2459, 0.5, 0.2168]], "relaxed_in": "r²SCAN+rVV10", "starting_structure": "a calculated one from the Alexandria database"}, "ground_state": {"method": "r²SCAN+rVV10", "program": "our DFT code", "energy_above_hull_meV_per_atom": 26, "magnetic_order_without_4f_moments": "none"}, "notes_on_the_results": {"notes": ["Part of Tm 5d lies far down, among the s bands, which pull its lower mark down to −10.9 eV, and can pull its centre too, which comes out at −4.15 eV, so neither is given as a value.", "Part of In 5p lies far down, among the s bands, which pull its lower mark down to −12.1 eV, and can pull its centre too, which comes out at −5.62 eV, so neither is given as a value.", "Part of Sc 3d lies far down, among the s bands, which pull its lower mark down to −7.7 eV, so that isn't given as a value.", "Within 1.5 eV of the Fermi level the density of states, per eV and atom and averaged over about 0.1 eV, is highest (1.40) at +0.80 eV. Within 1.5 eV of the Fermi level it is lowest (0.019) at −0.20 eV.", "The remaining notes are on the crystal's structure and ground state.", "The ground state's bands, in r²SCAN+rVV10, touch or overlap only slightly, and that functional can close a real gap."]}, "run_times": {"this_property": ["Our DFT code, r²SCAN+rVV10 single point with density of states (8 atoms, 200 k-points, 1,440-point k-mesh for the density of states): 2.1 min on 16 vCPUs (Intel Xeon)."]}}